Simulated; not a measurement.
{"formula": "C6H13N3O11P2Zn2", "space_group": "P-1", "property": "effective masses", "method": {"name": "r²SCAN+rVV10 without spin–orbit coupling or phonons, as the bare bands' conductivity masses, averaged over each edge's carriers at 300 K", "program": "The DFT code and BoltzTraP2 26.3.1"}, "notes": ["A carrier's mass is the harmonic mean over directions.", "The distance to the next band is the least at one k-point, among the states within 0.1 eV of the edge.", "A density-of-states mass gives the effective density of states at 300 K, and can lie under the conductivity mass where a band isn't parabolic.", "Values are capped at 50 mₑ. A heavier mass is only rough, and the interpolation's noise can make it far too light.", "Coordinates of k are in the reciprocal axes of the conventional cell.", "The remaining notes are on the crystal's structure and ground state.", "The gap in r²SCAN+rVV10 is typically 20 to 30% too narrow, by our tests."], "caution": "Some of these results are doubtful; see the notes after them.", "values": {"electron_mass_mₑ": 48, "electron_masses_by_direction_mₑ": {"at 10° from [10−1]": 33, "at 6° from the normal to the ac plane": 45, "at 6° from [101]": "over 50"}, "electron_mass_within_layers_mₑ": 46, "electron_density_of_states_mass_mₑ": 16, "effective_density_of_conduction_states_at_300_K_per_cm3": 1.6e+21, "conduction_bottom_at": "near k = (−0.12, 0.04, 0.08)", "distance_to_the_next_conduction_band_eV": 0.0, "hole_mass_mₑ": 16, "hole_masses_by_direction_mₑ": {"at 12° from the normal to the ab plane": 9.8, "at 13° from [1−10]": 17, "at 16° from [110]": 42}, "hole_mass_within_layers_mₑ": 23, "hole_density_of_states_mass_mₑ": 14, "effective_density_of_valence_states_at_300_K_per_cm3": 1.3e+21, "valence_top_at": "zone-boundary point k = (0.5, 0, 0.5)", "distance_to_the_next_valence_band_eV": 0.0}, "structure": {"cell": {"a": 8.575, "b": 8.933, "c": 9.623, "alpha": 85.71, "beta": 84.21, "gamma": 74.31}, "sites": [["N", "2i", 0.0257, 0.4811, 0.2755], ["N", "2i", 0.1404, 0.664, 0.7024], ["N", "2i", 0.3654, 0.1255, 0.123], ["H", "2i", 0.0488, 0.7976, 0.8842], ["H", "2i", 0.0835, 0.5653, 0.2952], ["H", "2i", 0.161, 0.4924, 0.5532], ["H", "2i", 0.1878, 0.857, 0.0795], ["H", "2i", 0.1719, 0.3506, 0.9569], ["H", "2i", 0.2318, 0.7166, 0.66], ["H", "2i", 0.2091, 0.5092, 0.0326], ["H", "2i", 0.2511, 0.0824, 0.7923], ["H", "2i", 0.2839, 0.1127, 0.2062], ["H", "2i", 0.3387, 0.0811, 0.0353], ["H", "2i", 0.3842, 0.1657, 0.7511], ["H", "2i", 0.4015, 0.3319, 0.1841], ["H", "2i", 0.4799, 0.0573, 0.1482], ["Zn", "2i", 0.2423, 0.0147, 0.5059], ["Zn", "2i", 0.4146, 0.6153, 0.3047], ["C", "2i", 0.0394, 0.7064, 0.8208], ["C", "2i", 0.0663, 0.3851, 0.164], ["C", "2i", 0.0995, 0.5503, 0.6457], ["C", "2i", 0.1999, 0.39, 0.054], ["C", "2i", 0.3668, 0.2905, 0.0908], ["C", "2i", 0.4994, 0.7073, 0.0269], ["P", "2i", 0.0765, 0.8671, 0.2875], ["P", "2i", 0.4665, 0.2565, 0.459], ["O", "2i", 0.0737, 0.8874, 0.1229], ["O", "2i", 0.1001, 0.1155, 0.6595], ["O", "2i", 0.1483, 0.9905, 0.3365], ["O", "2i", 0.1791, 0.7012, 0.3237], ["O", "2i", 0.3469, 0.1001, 0.8276], ["O", "2i", 0.3528, 0.8158, 0.5924], ["O", "2i", 0.3634, 0.1531, 0.422], ["O", "2i", 0.3761, 0.8199, 0.0257], ["O", "2i", 0.4073, 0.4172, 0.3875], ["O", "2i", 0.4556, 0.2707, 0.6195], ["O", "2i", 0.4754, 0.4073, 0.8851]], "relaxed_in": "r²SCAN+rVV10", "starting_structure": "a measured one from the Crystallography Open Database"}, "ground_state": {"method": "r²SCAN+rVV10", "program": "dft", "energy_above_hull_meV_per_atom": 101, "magnetic_order": "none"}, "notes_on_the_results": {"notes": ["The conduction band comes within 0.02 eV of its bottom at the zone-boundary point k = (0.5, 0, 0.5) too.", "Electrons, whose edge lies at a point near k = (−0.12, 0.04, 0.08): 33.2 mₑ at 10° from [10−1], 45.2 at 6° from the normal to the ac plane and 100 at 6° from [101], with a harmonic mean of 48.4. Within the layers the mass runs from 44.8 mₑ at 9° from b to 47.7 at 10° from the normal to the bc plane, with a harmonic mean of 46.2. Their band comes within 0.02 eV of that edge at the zone-boundary point k = (0.5, 0, 0.5), where the gap counts as direct. Their density-of-states mass, with all bands and valleys, is 16.2 mₑ. At the edge's own wavevector, the next band lies 0.05 eV higher. Among the states within 0.1 eV of the edge, that vertical distance falls to zero."], "on_the_method": {"known_error": "We have no test on bands as narrow as its electrons' and holes', whose masses depend strongly on the functional, and whose real carriers often hop as small polarons."}}, "run_times": {"this_property": ["r²SCAN+rVV10 single point with band energies, 6 runs (74 atoms, 3×3×3 k-mesh): from 13 s (bands at 1 k-point) to 1.8 min (bands at 320 k-points) on 16 vCPUs, summing to 6.0 min.", "BoltzTraP2, band interpolation and Boltzmann transport (74 atoms, 12 bands, 310 irreducible k-points): 6 s on 4 vCPUs (AMD EPYC).", "Together these used 96 vCPU-minutes."]}}